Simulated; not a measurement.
{"formula": "ZrSeCl", "space_group": "Pmmn", "property": "plasma frequency and Fermi velocity", "method": {"name": "r²SCAN+rVV10", "program": "The DFT code and BoltzTraP2 26.3.1", "known_error": "In our tests on 28 metals, its plasma frequencies missed the measured ones by 13% in the median and were mostly too high, most of all in the magnets Fe and FeSn, at 1.7 and 2.6 times the measured."}, "notes": ["BoltzTraP2 interpolated the bands from 1058 irreducible k-points. The sums over the Fermi surface are at 300 K, without spin–orbit coupling. The plasma frequency is Drude's, unscreened. All electrons are taken to have one mean free path λ, which isn't calculated. Correlations that make electrons heavier are left out."], "values": {"plasma_frequency_eV": 3.87, "rms_fermi_velocity_1e5_m_per_s": 5.63, "resistivity_times_mean_free_path_1e-16_ohm_m2": 19.8, "lowest_plasma_frequency_eV": 0.89, "highest_plasma_frequency_eV": 5.85, "resistivity_times_mean_free_path_along_best_axis_1e-16_ohm_m2": 9.4, "resistivity_times_mean_free_path_along_worst_axis_1e-16_ohm_m2": 260}, "structure": {"origin_choice": 2, "cell": {"a": 3.687, "b": 5.275, "c": 7.398}, "sites": [["Zr", "2a", 0.25, 0.25, 0.1122], ["Se", "2b", 0.25, 0.75, 0.1564], ["Cl", "2b", 0.25, 0.75, 0.6423]], "relaxed_in": "r²SCAN+rVV10", "starting_structure": "a calculated one from the Alexandria database"}, "ground_state": {"method": "r²SCAN+rVV10", "program": "dft", "energy_above_hull_meV_per_atom": 11, "magnetic_order": "none"}, "notes_on_the_results": {"notes": ["The plasma frequency is 5.85 eV along b, 3.15 along a and 0.89 along c, with a root mean square of 3.87. On their own k-mesh, these sums have 0.43 states per eV and atom at the Fermi level.", "The resistivity times λ is 9.40 × 10⁻¹⁶ Ω m² along b, 24.1 along a and 260 along c, with a harmonic mean of 19.8.", "The remaining notes are on the crystal's structure and ground state.", "The crystal's relaxation began in space group P2_1/m with 6 atoms in the primitive cell, and ended within 0.03 Å of the higher symmetry of space group Pmmn."]}, "run_times": {"this_property": ["r²SCAN+rVV10 single point with band energies, 5 runs (6 atoms, 324 k-points): from 6 s (bands at 144 k-points) to 17 s (bands at 320 k-points) on 16 vCPUs (Intel Xeon), summing to 58 s.", "BoltzTraP2, band interpolation and Boltzmann transport, 3 runs (6 atoms, 3 bands): from 4 s (144 irreducible k-points) to 5 s (1,058 irreducible k-points) on 4 vCPUs (AMD EPYC), summing to 13 s.", "Together these used 16 vCPU-minutes."]}}